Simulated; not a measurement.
{"formula": "YAu4Zn", "space_group": "C2/m", "property": "orbital make-up of the electronic states", "method": {"name": "r²SCAN, with Löwdin's projections of the states", "program": "our DFT code", "known_error": "In our tests on 61 crystals, our DFT code and VASP agreed within 0.05 eV on a centre and 1 point on a share nine times in ten, but another choice of orbitals often changes a share by 10 to 60% of itself, and typically moves a centre by 0.1 eV, or by 0.3 for an early metal's d and 0.7 for a metal's p."}, "notes": ["Our DFT code projects the states on free atoms' orbitals, made orthogonal by Löwdin's method, and our own script averages over energy, so counts and shares are approximate.", "A shell's centre is the mean energy of the middle 80% of its filled states, over all its element's atoms, and its marks are the means around their 10% and 90% points. Its count includes its share of the bonds, so a formally empty shell has one too.", "In our tests against measurement (in arXiv:1505.05245 and arXiv:2007.11150), r²SCAN put the d states of Zn and Cd 1.6 to 3.2 eV too high.", "Energies are from the Fermi level, and states are counted down to −12 eV, or −17 for Y 4d and Zn 3d. A shell may have gaps between its marks, so its centre is a mean and needn't be a level. Weight in a distant band can pull a mark far out, and the centre too.", "Densities of states are of both spins, and are converged to about 5%, except beside narrow peaks and in dips. Those at the Fermi level are averaged over about 0.1 eV, so beside a steep edge they take in its tail.", "The d shell of Y is wide enough to take in part of the neighbours' states, so its weight in the filled states and at the Fermi level can be too high.", "These states are calculated without spin–orbit coupling, which would split Au 5d."], "caution": "Some of these results are doubtful; see the notes after them.", "structure": {"cell": {"a": 8.01, "b": 6.554, "c": 8.96, "beta": 93.29}, "sites": [["Y", "4i", 0.1855, 0, 0.7996], ["Au", "4g", 0, 0.2929, 0], ["Au", "4i", 0.2201, 0, 0.1311], ["Au", "8j", 0.1151, 0.2154, 0.3875], ["Zn", "4i", 0.3961, 0, 0.3803]], "relaxed_in": "r²SCAN", "starting_structure": "a calculated one from the Alexandria database"}, "values": {"filled_shells": {"Y 4d": {"electrons_per_atom": 2.1, "centre_eV": -3.01, "lower_mark_eV": -6.3, "upper_mark_eV": -0.3}, "Au 5d": {"electrons_per_atom": 9.7, "centre_eV": -4.71, "lower_mark_eV": -6.3, "upper_mark_eV": -3.1}, "Zn 3d": {"electrons_per_atom": 10.0, "centre_eV": -7.67, "lower_mark_eV": -8.1, "upper_mark_eV": -6.4}}, "states_at_the_fermi_level_per_eV_per_atom": 0.35, "mean_states_per_eV_per_atom_in_ranges_from_the_fermi_level": {"−1.5 to 0 eV": 0.32, "−0.3 to 0 eV": 0.34, "0 to 0.3 eV": 0.39, "0 to 1.5 eV": 0.39}, "shares_at_the_fermi_level_percent": {"Y 4d": 34, "Au 5d": 12, "the rest": 53}, "states_at_the_fermi_level_per_eV_per_atom_of_its_element": {"Y 4d": 0.73, "Au 5d": 0.063, "Zn 3d": 0.008}}, "ground_state": {"method": "r²SCAN", "program": "our DFT code", "energy_above_hull_meV_per_atom": 68, "magnetic_order": "none"}, "notes_on_the_results": {"notes": ["Within 1.5 eV of the Fermi level the density of states, per eV and atom and averaged over about 0.1 eV, is highest (0.45) at +0.90 eV. Within 1.5 eV of the Fermi level it is lowest (0.29) at −1.25 eV.", "The rest of the states lies in shells that aren't named, such as most elements' outer s, or in no orbital, as between the atoms. At the Fermi level it is so large that the named shells are a poor description. Most metals' empty p shells aren't projected on, so their neighbours' counts and shares take in part of that weight."]}, "run_times": {"this_property": ["Our DFT code, r²SCAN single point with density of states (12 atoms, 196 k-points, 1,352-point k-mesh for the density of states): 90 s on 16 vCPUs (Intel Xeon)."]}}